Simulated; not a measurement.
{"formula": "Ta3Si2", "space_group": "P4/mbm", "property": "plasma frequency and Fermi velocity", "method": {"name": "r²SCAN", "program": "The DFT code and BoltzTraP2 26.3.1", "known_error": "In our tests on 28 metals, its plasma frequencies missed the measured ones by 13% in the median and were mostly too high, most of all in the magnets Fe and FeSn, at 1.7 and 2.6 times the measured."}, "notes": ["BoltzTraP2 interpolated the bands from 832 irreducible k-points. The sums over the Fermi surface are at 300 K, without spin–orbit coupling. The plasma frequency is Drude's, unscreened. All electrons are taken to have one mean free path λ, which isn't calculated. Correlations that make electrons heavier are left out."], "structure": {"cell": {"a": 6.68, "c": 3.5}, "sites": [["Ta", "2a", 0, 0, 0], ["Ta", "4h", 0.1707, 0.6707, 0.5], ["Si", "4g", 0.372, 0.872, 0]], "relaxed_in": "r²SCAN", "starting_structure": "a calculated one from the Open Quantum Materials Database"}, "values": {"plasma_frequency_eV": 4.18, "rms_fermi_velocity_1e5_m_per_s": 4.32, "resistivity_times_mean_free_path_1e-16_ohm_m2": 13.5, "lowest_plasma_frequency_eV": 2.95, "highest_plasma_frequency_eV": 4.68, "resistivity_times_mean_free_path_along_best_axis_1e-16_ohm_m2": 11.2, "resistivity_times_mean_free_path_along_worst_axis_1e-16_ohm_m2": 22.6}, "ground_state": {"method": "r²SCAN", "program": "dft", "energy_above_hull_meV_per_atom": 44, "magnetic_order": "none"}, "notes_on_the_results": {"notes": ["The plasma frequency is 4.68 eV in the ab plane and 2.95 along c, with a root mean square of 4.18.", "The resistivity times λ is 11.2 × 10⁻¹⁶ Ω m² in the ab plane and 22.6 along c, with a harmonic mean of 13.5."]}, "run_times": {"this_property": ["r²SCAN single point with band energies (10 atoms, 300 k-points, bands at 60 k-points): 14 s on 4 vCPUs (AMD EPYC).", "r²SCAN single point with band energies, 6 runs (10 atoms, 300 k-points): from 7 s (bands at 140 k-points) to 12 s (bands at 832 k-points) on 16 vCPUs (AMD EPYC), summing to 56 s.", "BoltzTraP2, band interpolation and Boltzmann transport, 4 runs (10 atoms): from 5 s (6 bands, 60 irreducible k-points) to 12 s (7 bands, 832 irreducible k-points) on 4 vCPUs (AMD EPYC), summing to 27 s.", "Together these used 18 vCPU-minutes."]}}